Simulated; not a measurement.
{"formula": "Ti8CrGe2", "space_group": "Immm", "property": "orbital make-up of the electronic states", "method": {"name": "r²SCAN, with Löwdin's projections of the states", "program": "our DFT code", "known_error": "In our tests on 61 crystals, our DFT code and VASP agreed within 0.05 eV on a centre and 1 point on a share nine times in ten, but another choice of orbitals often changes a share by 10 to 60% of itself, and typically moves a centre by 0.1 eV, or by 0.3 for an early metal's d and 0.7 for a metal's p."}, "notes": ["Our DFT code projects the states on free atoms' orbitals, made orthogonal by Löwdin's method, and our own script averages over energy, so counts and shares are approximate.", "A shell's centre is the mean energy of the middle 80% of its filled states, over all its element's atoms, and its marks are the means around their 10% and 90% points. Its count includes its share of the bonds, so a formally empty shell has one too.", "Energies are from the Fermi level, and states are counted down to −17 eV. A shell may have gaps between its marks, so its centre is a mean and needn't be a level. Weight in a distant band can pull a mark far out, and the centre too.", "Densities of states are of both spins, and are converged to about 5%, except beside narrow peaks and in dips. Those at the Fermi level are averaged over about 0.1 eV, so beside a steep edge they take in its tail.", "The rest of the states lies in shells that aren't named, such as most elements' outer s, or in no orbital, as between the atoms. Most metals' empty p shells aren't projected on, so their neighbours' counts and shares take in part of that weight.", "The remaining notes are on the crystal's structure and ground state.", "r²SCAN puts the magnetic metals Cr, Fe and Co too low in energy beside many of their compounds, so one that has been made can seem unstable, most of all where that element is among its competing phases.", "r²SCAN can give a metal moments that are too large, or that the real one lacks, and can choose the wrong order."], "structure": {"cell": {"a": 4.556, "b": 6.002, "c": 12.92}, "sites": [["Ti", "4g", 0, 0.261, 0], ["Ti", "4i", 0, 0, 0.1763], ["Ti", "8l", 0, 0.2332, 0.3658], ["Cr", "2b", 0, 0.5, 0.5], ["Ge", "4j", 0.5, 0, 0.3136]], "relaxed_in": "r²SCAN", "starting_structure": "a calculated one from the Alexandria database"}, "values": {"filled_shells": {"Ti 3d": {"electrons_per_atom": 3.0, "centre_eV": -1.46, "lower_mark_eV": -3.4, "upper_mark_eV": -0.3}, "Cr 3d": {"electrons_per_atom": 5.3, "centre_eV": -1.62, "lower_mark_eV": -2.5, "upper_mark_eV": -0.7}, "Ge 4s": {"electrons_per_atom": 1.4, "centre_eV": -9.39, "lower_mark_eV": -10.0, "upper_mark_eV": -6.9}, "Ge 4p": {"electrons_per_atom": 3.4, "centre_eV": -3.34, "lower_mark_eV": -4.8, "upper_mark_eV": -1.5}}, "states_at_the_fermi_level_per_eV_per_atom": 0.57, "mean_states_per_eV_per_atom_in_ranges_from_the_fermi_level": {"−1.5 to 0 eV": 1.06, "−0.3 to 0 eV": 0.74, "0 to 0.3 eV": 0.7, "0 to 1.5 eV": 0.94}, "shares_at_the_fermi_level_percent": {"Ti 3d": 84, "Cr 3d": 5, "Ge 4p": 3, "the rest": 8}, "states_at_the_fermi_level_per_eV_per_atom_of_its_element": {"Ti 3d": 0.66, "Cr 3d": 0.32, "Ge 4s": 0.007, "Ge 4p": 0.097}}, "ground_state": {"method": "r²SCAN", "program": "our DFT code", "energy_above_hull_meV_per_atom": 100, "magnetic_order": "antiferromagnetic"}, "notes_on_the_results": {"notes": ["Within 1.5 eV of the Fermi level the density of states, per eV and atom and averaged over about 0.1 eV, is highest (1.50) at −0.70 eV. It stays above half of that from −1.88 to −0.18 eV, which reaches beyond those 1.5 eV. Within 1.5 eV of the Fermi level it is lowest (0.57) at the Fermi level."]}, "run_times": {"this_property": ["Our DFT code, r²SCAN single point with density of states (22 atoms, 144 k-points, 825-point k-mesh for the density of states, spin-polarised): 3.9 min on 16 vCPUs (Intel Xeon)."]}}